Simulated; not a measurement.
{"material": "amorphous Si₃₈Se₆₂", "nominal_atomic_percent": {"Se": 62.0, "Si": 38.0}, "how_its_cells_were_made": "A learned potential (a NEP) cooled 6 melts of about 100 atoms (starting temperature 1200 K) at 0.7 K/ps, under 0.3 GPa, and another, PET-MAD, annealed them. VASP, in r²SCAN+rVV10 without spin, then relaxed each glass's atoms and volume at 0 K. The melts were cooled under a load, which was chosen to bring six trial glasses near their measured densities. So fast a quench leaves more disorder than a real glass has, and the composition may really crystallise or unmix.", "cell": "Number 4 of 6. One cell's values scatter about the glass's.", "atoms_in_the_cell": {"Se": 62, "Si": 38}, "structure": {"method": "A learned potential's quench, last relaxed in r²SCAN+rVV10 by our DFT code.", "cubic_cell_side_angstrom": 14.538, "positions_angstrom": {"Se": [[2.57, 5.83, 9.86], [3.44, 9.78, 3.43], [10.94, 3.98, 13.58], [5.21, 8.17, 8.85], [5.23, 6.75, 12.42], [2.66, 9.23, 11.42], [2.89, 13.66, 12.34], [1.79, 3.25, 4.94], [13.61, 5.42, 11.01], [9.54, 13.71, 12.2], [6.36, 14.19, 6.69], [1.02, 1.33, 10.22], [6.91, 11.68, 9.85], [2.47, 14.47, 6.51], [9.17, 12.01, 6.78], [9.46, 0.51, 3.74], [0.27, 5.15, 2.07], [0.08, 9.62, 4.86], [11.86, 1.62, 10.67], [9.68, 10.18, 2.33], [13.41, 9.31, 10.43], [6.85, 11.74, 4.19], [1.06, 12.81, 4.13], [7.72, 9.65, 12.72], [13.1, 11.21, 1.58], [4.25, 13.52, 2.76], [8.08, 2.69, 0.64], [2.69, 7.49, 0.16], [11.58, 9.74, 6.64], [11.4, 10.79, 13.3], [14.0, 7.06, 7.53], [8.04, 8.61, 5.53], [7.46, 3.51, 7.4], [0.81, 12.17, 9.35], [1.13, 0.3, 1.04], [13.97, 13.17, 12.57], [8.24, 6.44, 0.2], [1.91, 11.41, 0.57], [4.17, 13.55, 9.41], [1.67, 4.14, 13.22], [11.68, 12.4, 9.73], [11.94, 12.48, 4.6], [7.86, 5.29, 4.07], [7.62, 4.06, 11.76], [4.08, 2.64, 8.1], [8.09, 13.3, 0.85], [3.18, 10.84, 6.89], [11.45, 0.64, 0.56], [13.35, 1.49, 4.21], [3.72, 4.61, 1.93], [11.08, 3.81, 2.61], [8.94, 0.45, 8.78], [13.87, 3.28, 7.82], [13.09, 14.42, 7.52], [14.05, 8.44, 13.93], [5.44, 2.43, 4.57], [5.97, 10.43, 1.06], [11.15, 6.34, 5.08], [10.69, 2.66, 6.19], [10.11, 5.0, 9.18], [4.6, 5.54, 5.99], [10.87, 7.19, 12.27]], "Si": [[3.97, 7.46, 10.66], [10.84, 7.15, 9.02], [9.33, 9.73, 7.08], [7.77, 11.41, 2.11], [10.38, 11.73, 11.48], [4.41, 0.44, 7.64], [9.05, 8.68, 9.17], [8.67, 4.38, 13.76], [1.24, 5.79, 11.72], [10.05, 13.94, 1.84], [2.13, 5.38, 3.64], [10.37, 2.67, 0.79], [7.76, 13.09, 8.23], [2.05, 10.78, 4.93], [8.95, 6.49, 5.7], [13.56, 1.43, 9.12], [1.46, 7.85, 12.84], [1.27, 13.27, 13.88], [12.8, 1.86, 6.39], [11.81, 7.49, 6.93], [11.12, 11.95, 2.51], [8.35, 5.54, 7.8], [6.42, 4.25, 5.5], [2.16, 13.1, 2.03], [13.73, 11.41, 3.74], [3.78, 3.39, 5.89], [7.21, 6.28, 11.38], [2.54, 12.78, 8.02], [12.39, 8.93, 12.44], [7.24, 7.13, 9.19], [2.01, 5.32, 0.67], [1.02, 13.75, 11.02], [5.02, 11.36, 2.92], [10.55, 14.33, 10.25], [8.63, 7.55, 12.76], [11.13, 2.06, 4.06], [13.09, 7.18, 9.63], [8.65, 10.38, 10.73]]}}, "density": {"method": "The volume that VASP's r²SCAN+rVV10 gave after the learned potential's quench.", "known_error": "It was about 4% under the measured density in 32 chalcogenide glasses and films.", "g_per_cm3": 3.22}, "thermal_conductivity": {"method": "Calculated by the harmonic theory of Allen and Feldman, in r²SCAN+rVV10 without spin, by our plane-wave PAW DFT code. That relaxed the cell's atoms again at its volume, to 0.003 eV/Å, and found its force constants by perturbation theory, at 300 eV and Γ. They were interpolated to 4×4×4 wavevectors, with the long-ranged forces of the Born charges. A mode's diffusivity sums its couplings to the others by the heat flux, and we gave that sum's delta function a Gaussian's standard deviation of 0.54 meV, which is four spacings of the lower half of the modes. The modes have Bose–Einstein statistics, and the structure is frozen at every temperature. Anharmonicity, the long free paths of sound waves, any electrons' heat and a film's interfaces are left out.", "known_error": "It usually reads low, and it failed its check on changes. For about 35 chalcogenide glasses and films at room temperature, it gave a median of about 0.75 of the measured value, and 0.6 to 1.15 for eight in ten. Most bulk selenides read about 0.7, as did Ge₂Sb₂Te₅, the best-measured film, while one laboratory's films and two Te-rich glasses mostly read high. It followed the changes among bulk Ge–Ga–Se glasses, but among like tellurides it did worse than assuming none. Other temperatures are unchecked, and many such glasses soften or crystallise below 600 K.", "at_300_k_w_per_m_k": 0.174, "along_x_y_and_z_at_300_k_w_per_m_k": [0.216, 0.122, 0.182], "by_temperature_w_per_m_k": {"100 K": 0.133, "150 K": 0.15, "200 K": 0.162, "250 K": 0.169, "300 K": 0.174, "400 K": 0.179, "500 K": 0.182, "600 K": 0.183}}, "dielectric_response": {"method": "Perturbation theory in r²SCAN+rVV10 by our DFT code, on one shifted k-point, with the ions' part from the harmonic modes at Γ. One soft mode can dominate that part in a cell.", "known_error": "These weren't checked against measurements, and defect levels in a quenched cell's gap can inflate them. In 99 chalcogenide cells the electronic constant was a median 6% above that of a method in VASP, and the static one 9%.", "electronic_dielectric_constant": 4.86, "static_dielectric_constant": 6.33, "mean_born_charges_e": {"Se": -1.14, "Si": 1.85}}, "run_times": ["r²SCAN+rVV10 relaxation, perturbation theory with a field and Allen–Feldman sums in our DFT code (100 atoms): 776 s on 16 vCPUs (AMD EPYC)."]}